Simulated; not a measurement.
{"material": "amorphous SiO₂/largely crystalline HfO₂ with an oxide layer of 50% Ag and 50% Dy", "family": "dipole layers between amorphous silica and largely crystalline hafnia", "design": {"dopant": "Ag", "codopant": "Dy", "share": 50}, "added_cations_1e14_per_cm2": {"Ag": 3.63, "Dy": 3.63}, "method": "Learned potentials made this structure. NEP89 quenched the two films, and PET-MAD relaxed them, and then, with every mass set to 25 u, melted the middle of the stack at 5000 K, held it at 3200 K for 4.5 ps, cooled it to 1400 K in 9 ps and then to 100 K, and relaxed it. r²SCAN in our DFT code at 500 eV (PAW, Γ point, dipole correction) then relaxed it for up to 12 steps, towards 0.12 eV/Å. Atoms tagged 0 stayed where the potentials put them, and those tagged 2 moved as one body. The undoped stacks' and crystalline oxides' values were calculated beforehand in our DFT code, with the same PAW files. A threshold shift is the vacuum step of a blank, which is the same stack with a layer of HfO₂, less this stack's. The learned potential is poor for open 4f shells, so it melted Y in place of Dy, and only the DFT relaxation tells the two apart. There Dy is trivalent, with its 4f electrons held in the core, so their levels are left out of the gap.", "check_against_measurements": "This method missed its check: for six elements, differences between mean shifts were 0.32 V off, where 0.25 was allowed and predicting no change gives 0.44. That supports a large change's direction, and not its size. The other quantities are unchecked. No measured shift was compared for Ag. Measured with Dy alone, in other stacks: about −0.25 V from a 1 nm cap, of which an unknown share reached the interface (Van Elshocht et al., Journal of Vacuum Science and Technology B 27, 209, 2009).", "limits": "There is no silicon channel, gate metal or fixed charge, and the layer was put at the interface by hand. The potentials have no explicit long-range electrostatics. PET-MAD's energies favour large dipoles more than r²SCAN's do, so it probably exaggerates differences between layers. The slab's free faces can set its gap. The melt's height is fixed by an assumed volume for each oxide, which the added thickness mostly repeats.", "note": "This is one small glass. Its step scatters from glass to glass by 0.6 to 1.2 V, depending on the layer, so only the mean of many is a prediction. A state's shares are as our DFT code divides it among the atoms, and another division would give other shares.", "caution": "Some of these results are doubtful; see the notes after them.", "zero_of_the_shifts": "The blank only adds HfO₂ to HfO₂, which should shift nothing, yet its vacuum step lies 0.26 ± 0.05 V from that of the stack with no layer, for an unknown cause. So the zero of these shifts is unsure by about that much, and those from the blank were mostly more negative than the measured ones.", "threshold_shift_of_all_cells_V": {"mean": -0.834, "standard_error": 0.084, "cells": 120, "mean_from_the_stack_with_no_layer": -0.566}, "r2SCAN": {"vacuum_step_hafnia_less_silica_eV": -0.781, "slab_gap_eV": 3.208, "highest_filled_state_shares": {"O": 0.43, "Si": 0.02, "Hf": 0.01, "Dy": 0.0, "Ag": 0.55}, "lowest_empty_state_shares": {"O": 0.49, "Si": 0.08, "Hf": 0.01, "Dy": 0.02, "Ag": 0.4}, "threshold_shift_V": 0.047, "largest_force_left_eV_per_angstrom": 0.211, "dopants": {"Ag": {"effective_coordination_number": 3.27, "oxygen_bond_angstrom": 2.375, "share_of_its_oxygens_on_Si": 0.77, "share_of_its_oxygens_on_Hf": 0.31}, "Dy": {"effective_coordination_number": 5.62, "oxygen_bond_angstrom": 2.261, "share_of_its_oxygens_on_Si": 0.62, "share_of_its_oxygens_on_Hf": 0.52}}, "Si_O_Si_bridges": 40, "oxygens_on_one_Si": 16, "O_O_bonds": 0}, "structure_from_the_learned_potentials": {"cell_angstrom": [10.5, 10.5, 29.0], "elements": "O O Si O O O O O O O Si O O O Si Si O O Si Si O O Si Si O O Si O Si Si O Si Si Si Si Si O Si Si O Si O Si O O O O O Si O O O O O O Si O O O O O O O Si O O Si O O O O O O Hf Hf Hf O O O Hf O O O O O Hf O O O Hf Hf Hf O O O Hf O O O O O Hf O O O O O O O Hf O O O O Hf O Hf O O Hf Hf O O O Hf O O O O O Hf O Hf Hf Hf Hf O Hf O O O Hf O Hf Dy Ag Ag Dy O O Ag O O O O O Dy Dy O Ag", "tags": "1010001011010010111101101000001110001111111110101111000010000010000101112211222121112211111212222121121221212212111112122111222222211112111222211111111111111111", "positions_angstrom": [[8.51, 8.78, 10.243], [10.096, 2.97, 6.291], [1.313, 9.756, 11.581], [10.276, 7.886, 8.414], [8.275, 9.634, 7.771], [0.673, 5.413, 7.533], [8.855, 5.618, 10.118], [6.567, 9.819, 5.626], [1.258, 6.25, 9.963], [1.84, 0.394, 12.622], [7.968, 6.648, 6.64], [9.366, 0.929, 15.507], [10.433, 0.871, 7.836], [6.603, 4.826, 8.632], [8.904, 5.498, 14.526], [10.237, 1.318, 6.281], [5.011, 3.969, 12.807], [3.847, 10.307, 14.477], [9.295, 4.053, 10.234], [2.281, 5.434, 10.937], [8.426, 7.992, 5.784], [3.814, 2.031, 11.329], [5.04, 5.325, 16.392], [3.906, 7.888, 8.19], [3.563, 6.348, 11.356], [9.047, 0.356, 5.656], [1.273, 0.52, 8.667], [5.052, 3.951, 6.81], [8.095, 9.594, 6.158], [8.754, 8.41, 8.723], [9.144, 4.238, 15.611], [3.842, 7.961, 11.258], [3.184, 2.62, 9.956], [2.573, 0.771, 6.127], [4.541, 2.48, 7.261], [5.128, 10.182, 6.291], [2.43, 8.611, 11.684], [2.573, 0.745, 14.042], [8.886, 9.677, 11.584], [8.927, 0.712, 11.118], [7.23, 5.182, 10.089], [4.962, 8.243, 12.388], [4.489, 2.492, 12.746], [2.825, 4.175, 10.097], [1.643, 4.933, 12.338], [2.347, 10.496, 7.562], [7.729, 3.594, 10.567], [4.578, 6.407, 8.041], [0.318, 4.063, 12.732], [1.596, 0.874, 15.302], [6.35, 6.06, 11.024], [9.627, 5.067, 13.128], [7.896, 7.128, 8.209], [5.435, 1.147, 6.973], [3.135, 2.264, 6.465], [9.962, 4.317, 7.253], [10.367, 3.459, 11.259], [4.354, 2.448, 8.868], [2.32, 7.533, 7.951], [6.473, 6.124, 6.283], [8.878, 5.3, 6.53], [1.109, 0.936, 5.446], [4.152, 8.403, 9.716], [0.96, 6.769, 8.427], [9.624, 3.639, 8.7], [4.681, 8.892, 7.176], [5.628, 5.337, 7.434], [1.875, 1.878, 9.35], [3.78, 10.468, 5.367], [7.89, 9.37, 12.805], [3.355, 2.199, 13.908], [1.117, 10.075, 9.969], [5.449, 5.708, 21.622], [6.704, 2.206, 23.204], [8.074, 0.569, 17.013], [5.621, 2.166, 19.45], [8.172, 5.71, 21.809], [5.45, 2.207, 21.622], [5.412, 0.458, 23.578], [2.813, 0.328, 18.52], [5.41, 7.463, 23.578], [1.468, 6.345, 18.447], [1.474, 4.17, 16.466], [6.724, 7.683, 19.18], [0.157, 3.959, 23.57], [9.288, 7.459, 22.097], [1.459, 3.908, 19.375], [9.538, 5.492, 17.849], [6.891, 3.698, 19.2], [0.205, 2.208, 19.453], [2.93, 3.624, 17.963], [6.706, 9.205, 23.204], [9.404, 0.572, 20.006], [2.924, 2.21, 21.818], [5.452, 9.204, 21.62], [9.286, 3.959, 22.096], [0.158, 0.458, 23.571], [4.125, 5.805, 17.725], [8.174, 9.208, 21.81], [4.219, 0.469, 20.014], [9.279, 9.628, 17.753], [4.036, 7.462, 22.108], [6.604, 10.454, 15.746], [7.853, 7.457, 23.627], [2.598, 3.959, 23.63], [9.783, 7.479, 19.973], [5.41, 3.961, 23.579], [4.222, 3.765, 19.707], [7.851, 3.959, 23.622], [1.449, 9.208, 23.203], [1.39, 0.548, 19.855], [0.156, 7.459, 23.571], [2.111, 7.242, 16.215], [6.535, 5.273, 17.062], [8.102, 3.972, 17.512], [9.513, 2.364, 17.694], [0.276, 2.326, 15.786], [0.2, 5.703, 21.614], [4.114, 7.518, 19.891], [1.45, 5.706, 23.202], [6.705, 5.709, 23.203], [4.213, 1.861, 17.852], [4.397, 3.835, 16.246], [4.823, 6.294, 15.146], [9.287, 0.46, 22.098], [2.922, 9.211, 21.818], [2.598, 0.459, 23.633], [2.922, 5.71, 21.816], [0.197, 2.207, 21.616], [7.853, 0.457, 23.625], [4.038, 0.46, 22.109], [9.471, 3.875, 20.013], [3.006, 7.599, 18.026], [10.375, 9.376, 19.395], [5.616, 9.198, 19.454], [4.038, 3.961, 22.107], [1.667, 1.929, 17.741], [0.62, 5.96, 16.526], [0.518, 2.984, 13.886], [0.199, 9.204, 21.616], [8.17, 2.208, 21.809], [1.451, 2.208, 23.202], [2.596, 7.459, 23.631], [0.056, 5.564, 19.589], [5.186, 1.777, 15.748], [8.138, 1.34, 9.159], [3.7, 8.21, 15.007], [6.017, 9.801, 13.695], [4.217, 9.302, 17.898], [6.636, 0.434, 18.829], [9.602, 9.099, 15.023], [6.997, 2.406, 16.772], [1.652, 9.09, 18.365], [10.388, 9.208, 12.092], [9.83, 6.724, 15.161], [5.684, 1.479, 13.307], [5.632, 5.983, 13.035], [5.766, 5.772, 19.372], [7.413, 5.886, 14.195], [7.654, 2.001, 12.385]]}, "structure_after_r2SCAN": {"cell_angstrom": [10.5, 10.5, 29.0], "elements": "O O Si O O O O O O O Si O O O Si Si O O Si Si O O Si Si O O Si O Si Si O Si Si Si Si Si O Si Si O Si O Si O O O O O Si O O O O O O Si O O O O O O O Si O O Si O O O O O O Hf Hf Hf O O O Hf O O O O O Hf O O O Hf Hf Hf O O O Hf O O O O O Hf O O O O O O O Hf O O O O Hf O Hf O O Hf Hf O O O Hf O O O O O Hf O Hf Hf Hf Hf O Hf O O O Hf O Hf Dy Ag Ag Dy O O Ag O O O O O Dy Dy O Ag", "tags": "1010001011010010111101101000001110001111111110101111000010000010000101112211222121112211111212222121121221212212111112122111222222211112111222211111111111111111", "positions_angstrom": [[8.421, 8.78, 10.23], [10.096, 2.97, 6.291], [1.092, 9.806, 11.564], [10.276, 7.886, 8.414], [8.275, 9.634, 7.771], [0.673, 5.413, 7.533], [8.824, 5.618, 10.11], [6.567, 9.819, 5.626], [1.198, 6.252, 9.956], [1.53, 0.515, 12.547], [7.968, 6.648, 6.64], [8.857, 1.222, 15.238], [10.433, 0.871, 7.836], [6.603, 4.826, 8.632], [8.547, 5.341, 14.261], [10.237, 1.318, 6.281], [4.578, 4.105, 12.52], [3.572, 10.457, 14.291], [9.227, 4.042, 10.212], [2.21, 5.438, 10.927], [8.426, 7.992, 5.784], [3.682, 1.926, 11.258], [4.609, 5.512, 16.149], [3.906, 7.888, 8.19], [3.43, 6.445, 11.315], [9.047, 0.356, 5.656], [1.273, 0.52, 8.667], [5.052, 3.951, 6.81], [8.095, 9.594, 6.158], [8.754, 8.41, 8.723], [8.945, 4.212, 15.415], [3.66, 8.067, 11.218], [3.142, 2.628, 9.908], [2.573, 0.771, 6.127], [4.541, 2.48, 7.261], [5.128, 10.182, 6.291], [2.253, 8.699, 11.673], [2.269, 0.896, 13.947], [8.643, 9.605, 11.646], [8.462, 0.668, 11.321], [7.198, 5.19, 10.1], [4.784, 8.363, 12.322], [4.274, 2.581, 12.628], [2.788, 4.182, 10.103], [1.51, 4.99, 12.316], [2.347, 10.496, 7.562], [7.678, 3.602, 10.583], [4.578, 6.407, 8.041], [0.194, 4.074, 12.611], [1.334, 1.011, 15.252], [6.306, 6.124, 10.953], [9.41, 4.997, 12.918], [7.896, 7.128, 8.209], [5.435, 1.147, 6.973], [3.135, 2.264, 6.465], [9.962, 4.317, 7.253], [10.363, 3.417, 11.146], [4.354, 2.448, 8.868], [2.32, 7.533, 7.951], [6.473, 6.124, 6.283], [8.878, 5.3, 6.53], [1.109, 0.936, 5.446], [4.052, 8.484, 9.696], [0.96, 6.769, 8.427], [9.624, 3.639, 8.7], [4.681, 8.892, 7.176], [5.628, 5.337, 7.434], [1.845, 1.902, 9.288], [3.78, 10.468, 5.367], [7.667, 9.178, 12.864], [3.092, 2.33, 13.774], [0.962, 10.113, 9.955], [4.702, 5.925, 21.265], [5.957, 2.423, 22.847], [7.612, 0.815, 16.812], [4.972, 2.35, 19.153], [7.426, 5.927, 21.452], [4.703, 2.424, 21.264], [4.665, 0.674, 23.221], [2.17, 0.519, 18.117], [4.664, 7.68, 23.221], [0.909, 6.551, 18.108], [1.056, 4.377, 16.168], [6.081, 7.919, 18.906], [-0.59, 4.176, 23.213], [8.542, 7.675, 21.74], [0.824, 4.139, 19.08], [8.972, 5.718, 17.501], [6.219, 3.907, 19.037], [-0.36, 2.416, 19.163], [2.407, 3.872, 17.675], [5.96, 9.422, 22.847], [8.739, 0.757, 19.63], [2.178, 2.426, 21.461], [4.706, 9.42, 21.263], [8.54, 4.175, 21.739], [-0.589, 0.675, 23.214], [3.58, 6.016, 17.4], [7.427, 9.424, 21.453], [3.514, 0.672, 19.663], [8.771, 9.763, 17.347], [3.29, 7.678, 21.751], [6.186, 10.639, 15.588], [7.107, 7.673, 23.27], [1.852, 4.175, 23.273], [9.152, 7.692, 19.618], [4.664, 4.178, 23.222], [3.561, 4.004, 19.419], [7.105, 4.175, 23.265], [0.702, 9.424, 22.846], [0.747, 0.71, 19.496], [-0.59, 7.675, 23.214], [1.542, 7.403, 15.827], [6.055, 5.465, 16.923], [7.583, 4.141, 17.516], [8.971, 2.504, 17.473], [-0.136, 2.503, 15.64], [-0.547, 5.919, 21.257], [3.443, 7.744, 19.536], [0.704, 5.923, 22.845], [5.959, 5.925, 22.846], [3.599, 2.079, 17.553], [3.973, 4.027, 16.004], [4.502, 6.501, 14.909], [8.541, 0.676, 21.741], [2.175, 9.428, 21.461], [1.851, 0.676, 23.276], [2.176, 5.927, 21.459], [-0.55, 2.423, 21.259], [7.107, 0.674, 23.268], [3.291, 0.676, 21.752], [8.756, 4.125, 19.571], [2.414, 7.814, 17.629], [9.777, 9.574, 19.065], [4.94, 9.411, 19.126], [3.292, 4.178, 21.75], [1.063, 2.191, 17.492], [0.087, 6.094, 16.188], [0.343, 2.974, 13.741], [-0.548, 9.42, 21.259], [7.423, 2.424, 21.452], [0.704, 2.425, 22.845], [1.85, 7.675, 23.274], [-0.533, 5.804, 19.232], [4.732, 1.933, 15.562], [8.146, 1.365, 9.284], [3.18, 8.332, 14.643], [5.753, 9.999, 13.537], [3.604, 9.53, 17.524], [5.989, 0.644, 18.592], [8.893, 9.034, 14.984], [6.494, 2.627, 16.652], [1.043, 9.267, 18.017], [10.188, 9.232, 12.084], [9.251, 6.724, 14.822], [5.501, 1.687, 13.254], [5.342, 6.039, 12.857], [5.128, 6.009, 19.087], [7.004, 5.369, 13.983], [8.096, 1.936, 13.152]]}, "notes_on_the_results": {"known_limit": "Where our DFT code holds a lanthanide's 4f shell in the core, it uses pslibrary's PAW files with an added f projector. That projector was set by agreement with VASP, so a repeat in VASP isn't wholly independent. "}, "run_times": ["melt and quench of 2 cells with the learned potential PET-MAD, 64 runs (160 atoms): 2,062 to 4,887 s each on 4 vCPUs (AMD EPYC, Intel Xeon).", "r²SCAN relaxation in our DFT code, 120 runs (160 atoms): 135 to 909 s each on 16 vCPUs (AMD EPYC, Intel Xeon).", "HSE06 single point in our DFT code, 3 runs (160 atoms): 547 to 818 s each on 16 vCPUs (AMD EPYC)."]}